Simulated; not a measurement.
{"formula": "Y3IrAl3SnSi", "space_group": "P-6", "property": "electric field gradients and quadrupole couplings", "method": {"name": "r²SCAN", "program": "dft", "known_error": "These runs use's own PAW data, which differ from the ground state's."}, "notes": ["The gradients are for atoms at rest. Vzz is the tensor's principal value of largest size. A coupling is the size of eQVzz/h, for the isotope's tabulated quadrupole moment Q (Stone, IAEA, INDC(NDS)-0833, 2021).", "Spin–orbit coupling is left out, which can move the gradients at and beside Ir and Sn. In our tests it moved some heavy elements' by next to nothing, and Bi's in Bi₂Se₃ by over half."], "caution": "Some of these results are doubtful; see the notes after them.", "structure": {"cell": {"a": 7.063, "c": 4.273}, "sites": [["Y", "3j", 0.4144, 0.0117, 0], ["Ir", "1a", 0, 0, 0], ["Al", "3k", 0.2289, 0.2194, 0.5], ["Sn", "1d", "1/3", "2/3", 0.5], ["Si", "1f", "2/3", "1/3", 0.5]], "relaxed_in": "r²SCAN", "starting_structure": "a calculated one from the Open Quantum Materials Database"}, "values": {"sites": {"Y": {"Vzz_1e21_V_per_m2": 2.66, "asymmetry": 0.26}, "Ir": {"Vzz_1e21_V_per_m2": 0.92, "asymmetry": 0.0, "Vzz_axis": "along c", "isotope": "191Ir", "quadrupole_coupling_size_MHz": 18.2, "highest_NQR_line_MHz": 9.08}, "Al": {"Vzz_1e21_V_per_m2": -3.03, "asymmetry": 0.34, "isotope": "27Al", "quadrupole_coupling_size_MHz": 10.8, "highest_NQR_line_MHz": 3.16}, "Sn": {"Vzz_1e21_V_per_m2": -14.5, "asymmetry": 0.0}, "Si": {"Vzz_1e21_V_per_m2": -3.71, "asymmetry": 0.0}}}, "ground_state": {"method": "r²SCAN", "program": "dft", "energy_above_hull_meV_per_atom": 35, "magnetic_order": "none"}, "notes_on_the_results": {"notes": ["At Ir, a coarser mesh of k-points changes the gradient by 14%.", "By Löwdin's projections in the DFT code, Ir's d orbitals hold 8.09 electrons, and dxy + dx²−y² − (dxz + dyz)/2 − dz² is +0.15, with z along the axis of Vzz. These counts move charge from anions to cations, so they compare only between sites with like neighbours, and to about 0.03 electron. A positive imbalance makes Vzz more positive, but uneven p orbitals, which aren't counted, often outweigh it.", "The gradient at Ir is less sure than the known error says.", "At Y, Al, Sn and Si, a coarser mesh of k-points may change the gradient by up to a quarter, or by 0.04 × 10²¹ V/m² where it is small."]}, "run_times": {"this_property": ["r²SCAN single point with electric field gradients (9 atoms, 2,736 k-points): 2.0 min on 4 vCPUs (Intel Xeon).", "r²SCAN single point with electric field gradients on a coarser k-mesh as a check (9 atoms, 1,215 k-points): 60 s on 4 vCPUs (Intel Xeon).", "r²SCAN single point (9 atoms, 588 k-points): 23 s on 4 vCPUs (AMD EPYC).", "Together these used 14 vCPU-minutes."]}}